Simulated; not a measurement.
{"material": "amorphous SiO₂/largely crystalline HfO₂ with an oxide layer of 50% Al and 50% Eu", "family": "dipole layers between amorphous silica and largely crystalline hafnia", "design": {"dopant": "Eu", "codopant": "Al", "share": 50}, "added_cations_1e14_per_cm2": {"Al": 3.63, "Eu": 3.63}, "method": "Learned potentials made this structure. NEP89 quenched the two films, and PET-MAD relaxed them, and then, with every mass set to 25 u, melted the middle of the stack at 5000 K, held it at 3200 K for 4.5 ps, cooled it to 1400 K in 9 ps and then to 100 K, and relaxed it. r²SCAN in VASP at 420 eV (PAW, Γ point, dipole correction) then relaxed it for up to 12 steps, towards 0.12 eV/Å. Atoms tagged 0 stayed where the potentials put them, and those tagged 2 moved as one body. A threshold shift is the vacuum step of a blank, which is the same stack with a layer of HfO₂, less this stack's. The learned potential is poor for open 4f shells, so it melted Y in place of Eu, and only the DFT relaxation tells the two apart. There Eu is trivalent, with its 4f electrons held in the core, so their levels are left out of the gap. Our DFT code has no PAW file of Eu, Gd or Yb with 4f in the core, so VASP calculated these cells. The undoped ones are our DFT code's.", "check_against_measurements": "This method missed its check: for six elements, differences between mean shifts were 0.32 V off, where 0.25 was allowed and predicting no change gives 0.44. That supports a large change's direction, and not its size. The other quantities are unchecked. Measured with Al alone, in other stacks: +40 mV for each 10¹⁴/cm² (Suarez-Segovia et al., IEEE Electron Device Letters), and +0.12 V for 0.56 nm of its oxide (Zheng et al., IEEE Transactions on Electron Devices, 2022). No measured shift was compared for Eu.", "limits": "There is no silicon channel, gate metal or fixed charge, and the layer was put at the interface by hand. The potentials have no explicit long-range electrostatics. PET-MAD's energies favour large dipoles more than r²SCAN's do, so it probably exaggerates differences between layers. The slab's free faces can set its gap. The melt's height is fixed by an assumed volume for each oxide, which the added thickness mostly repeats.", "note": "This is one small glass. Its step scatters from glass to glass by 0.6 to 1.2 V, depending on the layer, so only the mean of many is a prediction. A state's shares are of its weight inside VASP's PAW spheres, and another division would give other shares.", "zero_of_the_shifts": "The blank only adds HfO₂ to HfO₂, which should shift nothing, yet its vacuum step lies 0.26 ± 0.05 V from that of the stack with no layer, for an unknown cause. So the zero of these shifts is unsure by about that much, and those from the blank were mostly more negative than the measured ones. This layer's mean shift is negative from the blank and positive from the stack with no layer, so the calculation doesn't show which way it moves a threshold.", "threshold_shift_of_all_cells_V": {"mean": -0.202, "standard_error": 0.072, "cells": 128, "mean_from_the_stack_with_no_layer": 0.062}, "r2SCAN": {"vacuum_step_hafnia_less_silica_eV": -2.072, "slab_gap_eV": 3.422, "highest_filled_state_shares": {"O": 0.94, "Si": 0.0, "Hf": 0.0, "Al": 0.0, "Eu": 0.05}, "lowest_empty_state_shares": {"O": 0.14, "Si": 0.0, "Hf": 0.86, "Al": 0.0, "Eu": 0.0}, "threshold_shift_V": 0.654, "largest_force_left_eV_per_angstrom": 0.095, "dopants": {"Al": {"effective_coordination_number": 4.29, "oxygen_bond_angstrom": 1.812, "share_of_its_oxygens_on_Si": 0.36, "share_of_its_oxygens_on_Hf": 0.57}, "Eu": {"effective_coordination_number": 5.11, "oxygen_bond_angstrom": 2.281, "share_of_its_oxygens_on_Si": 0.5, "share_of_its_oxygens_on_Hf": 0.44}}, "Si_O_Si_bridges": 42, "oxygens_on_one_Si": 12, "O_O_bonds": 0}, "structure_from_the_learned_potentials": {"cell_angstrom": [10.5, 10.5, 29.0], "elements": "O O O O O O Si O O O O O Si Si O O Si O O Si O O Si Si O O O Si O Si Si O O O O O Si O O O Si O O Si Si Si O Si Si Si Si Si O O Si Si O O O O O Si O O Si O O O O O O O Hf O Hf Hf O Hf Hf Hf O Hf O O O O O O O Hf Hf O Hf Hf O O O O Hf O O O Hf O O O O Hf O O O O O Hf O O O Hf Hf Hf O Hf O O O Hf Hf O O O O O O O O O O Hf Hf O O O Hf O Al Al O Eu Eu O O O Al O Eu O Al O O O O O O Eu", "tags": "11011101000011110100001111110101011001101010001011111001111110011000000121112121222212212121211121221121211211122111211112222122112212222121112211111111111111111111", "positions_angstrom": [[7.13, 9.362, 12.703], [1.948, 9.779, 13.219], [5.738, 10.232, 6.346], [4.907, 8.043, 12.939], [3.896, 5.762, 13.804], [9.829, 5.729, 13.635], [6.43, 6.566, 7.574], [0.914, 5.369, 11.573], [1.25, 0.537, 7.459], [0.655, 1.933, 5.339], [3.642, 8.702, 6.784], [6.142, 5.999, 9.096], [4.65, 4.864, 14.972], [5.178, 6.875, 10.031], [10.048, 1.373, 9.162], [3.791, 1.018, 13.328], [0.728, 7.141, 7.975], [2.307, 2.008, 9.374], [9.621, 7.134, 5.428], [8.644, 1.46, 8.313], [10.139, 5.967, 7.732], [3.02, 0.403, 5.666], [3.899, 6.78, 12.544], [10.331, 1.671, 12.65], [8.47, 6.179, 16.568], [4.926, 2.2, 9.856], [10.387, 7.737, 12.142], [0.347, 4.613, 12.867], [0.461, 9.756, 5.233], [6.45, 7.973, 12.225], [0.999, 1.764, 8.496], [6.068, 8.084, 10.644], [2.16, 6.698, 7.323], [0.935, 7.266, 9.645], [6.771, 3.462, 11.412], [4.944, 6.432, 6.86], [1.363, 0.512, 5.842], [7.583, 2.378, 9.151], [0.815, 7.733, 14.685], [7.773, 0.113, 8.087], [3.695, 1.168, 9.615], [8.379, 9.39, 5.917], [8.846, 0.88, 16.315], [7.14, 9.61, 6.974], [4.124, 10.233, 6.723], [3.674, 7.267, 7.495], [1.32, 4.209, 14.102], [10.28, 2.947, 6.323], [1.057, 6.99, 11.251], [10.048, 7.457, 13.737], [2.595, 0.503, 12.381], [6.485, 2.284, 10.374], [9.972, 3.319, 12.421], [0.056, 8.493, 7.38], [9.87, 8.713, 5.927], [2.038, 3.792, 15.54], [1.297, 1.478, 11.983], [2.49, 7.323, 11.965], [4.589, 6.023, 11.276], [8.567, 3.579, 14.83], [10.421, 1.277, 14.164], [9.252, 5.818, 6.376], [8.962, 2.128, 6.861], [7.17, 6.627, 12.639], [7.514, 0.447, 12.419], [9.746, 4.379, 5.732], [3.961, 7.389, 9.09], [6.796, 8.162, 7.637], [7.65, 5.815, 6.782], [4.055, 0.388, 8.217], [0.745, 3.134, 7.639], [3.312, 0.211, 10.889], [5.19, 6.707, 22.237], [8.716, 4.232, 20.128], [5.221, 0.586, 18.146], [7.902, 8.084, 16.364], [5.189, 2.823, 23.71], [6.892, 8.48, 19.689], [3.439, 4.119, 23.34], [1.898, 0.467, 18.103], [1.69, 2.824, 23.712], [6.941, 9.37, 23.337], [10.44, 0.34, 21.951], [6.94, 2.87, 21.756], [5.993, 4.117, 14.563], [5.192, 8.075, 23.708], [5.189, 0.016, 23.762], [4.856, 5.889, 16.236], [3.438, 2.868, 21.755], [1.999, 5.794, 18.413], [3.44, 9.37, 23.337], [8.703, 9.53, 19.947], [6.937, 4.119, 23.34], [10.316, 2.962, 19.534], [5.213, 9.634, 19.918], [0.002, 1.291, 18.234], [3.44, 0.342, 21.948], [6.885, 9.752, 17.993], [8.688, 6.706, 22.238], [10.443, 8.12, 21.751], [1.491, 9.406, 19.342], [8.66, 1.675, 20.042], [10.44, 9.367, 23.339], [3.424, 1.852, 18.062], [3.441, 5.592, 21.951], [1.698, 5.089, 16.503], [5.19, 2.043, 19.989], [1.689, 6.706, 22.235], [1.727, 1.696, 20.071], [9.504, 3.925, 17.86], [6.925, 1.062, 13.801], [8.69, 8.074, 23.709], [8.689, 0.016, 23.767], [7.068, 3.036, 19.7], [1.489, 4.154, 19.429], [0.021, 6.486, 18.406], [10.441, 2.867, 21.758], [8.617, 0.359, 18.288], [10.288, 8.234, 19.501], [3.3, 3.033, 19.661], [9.365, 8.887, 17.656], [5.191, 1.456, 22.237], [3.441, 8.119, 21.753], [1.689, 5.265, 23.763], [5.189, 5.266, 23.764], [8.462, 5.627, 18.587], [1.69, 1.456, 22.239], [8.691, 2.825, 23.712], [5.364, 0.824, 16.197], [6.548, 4.68, 18.672], [8.686, 5.265, 23.766], [6.938, 5.592, 21.95], [1.923, 7.008, 20.065], [6.943, 8.12, 21.752], [1.689, 8.074, 23.707], [6.942, 0.344, 21.95], [1.691, 0.015, 23.765], [3.517, 8.47, 19.623], [10.439, 4.12, 23.342], [3.861, 4.798, 18.828], [5.157, 6.987, 20.08], [8.593, 6.996, 20.101], [8.692, 1.457, 22.241], [10.437, 5.592, 21.952], [1.809, 9.178, 14.855], [4.463, 7.653, 16.258], [9.059, 0.83, 12.068], [7.128, 2.199, 15.637], [5.06, 10.145, 14.363], [6.781, 7.124, 18.142], [3.423, 8.696, 15.352], [1.098, 2.642, 16.158], [5.24, 5.965, 18.486], [6.007, 8.391, 15.77], [9.913, 4.753, 15.877], [3.739, 7.222, 17.949], [0.042, 1.186, 15.844], [6.665, 0.828, 11.111], [3.604, 9.816, 18.027], [3.614, 3.658, 15.39], [1.261, 10.375, 16.201], [8.785, 8.056, 14.549], [7.021, 1.845, 18.057], [7.548, 4.534, 13.035]]}, "structure_after_r2SCAN": {"cell_angstrom": [10.5, 10.5, 29.0], "elements": "O O O O O O Si O O O O O Si Si O O Si O O Si O O Si Si O O O Si O Si Si O O O O O Si O O O Si O O Si Si Si O Si Si Si Si Si O O Si Si O O O O O Si O O Si O O O O O O O Hf O Hf Hf O Hf Hf Hf O Hf O O O O O O O Hf Hf O Hf Hf O O O O Hf O O O Hf O O O O Hf O O O O O Hf O O O Hf Hf Hf O Hf O O O Hf Hf O O O O O O O O O O Hf Hf O O O Hf O Al Al O Eu Eu O O O Al O Eu O Al O O O O O O Eu", "tags": "11011101000011110100001111110101011001101010001011111001111110011000000121112121222212212121211121221121211211122111211112222122112212222121112211111111111111111111", "positions_angstrom": [[7.179, 9.503, 12.582], [2.032, 9.934, 13.168], [5.738, 10.232, 6.346], [4.951, 8.198, 12.857], [3.9, 5.996, 13.836], [9.865, 5.88, 13.51], [6.43, 6.566, 7.574], [0.973, 5.506, 11.498], [1.25, 0.537, 7.459], [0.655, 1.933, 5.339], [3.642, 8.702, 6.784], [6.142, 5.999, 9.096], [4.673, 5.047, 14.939], [5.197, 6.913, 10.012], [10.047, 1.369, 9.163], [3.676, 1.37, 13.245], [0.728, 7.141, 7.975], [2.318, 2.046, 9.338], [9.621, 7.134, 5.428], [8.644, 1.46, 8.313], [10.139, 5.967, 7.732], [3.02, 0.403, 5.666], [3.929, 6.938, 12.516], [10.312, 1.818, 12.526], [8.4, 6.382, 16.451], [4.912, 2.305, 9.736], [10.424, 7.894, 12.058], [0.384, 4.745, 12.771], [0.461, 9.756, 5.233], [6.487, 8.121, 12.131], [0.999, 1.764, 8.496], [6.079, 8.162, 10.556], [2.16, 6.698, 7.323], [0.959, 7.362, 9.607], [6.738, 3.561, 11.289], [4.944, 6.432, 6.86], [1.363, 0.512, 5.842], [7.589, 2.432, 9.086], [0.811, 7.861, 14.607], [7.773, 0.113, 8.087], [3.712, 1.23, 9.565], [8.379, 9.39, 5.917], [8.833, 0.986, 16.174], [7.14, 9.61, 6.974], [4.124, 10.233, 6.723], [3.674, 7.267, 7.495], [1.361, 4.33, 13.995], [10.28, 2.947, 6.323], [1.103, 7.126, 11.198], [10.054, 7.602, 13.635], [2.571, 0.69, 12.294], [6.458, 2.377, 10.264], [9.999, 3.469, 12.293], [0.056, 8.493, 7.38], [9.87, 8.713, 5.927], [2.069, 3.917, 15.438], [1.24, 1.553, 11.818], [2.526, 7.468, 11.924], [4.635, 6.106, 11.306], [8.64, 3.721, 14.701], [10.452, 1.449, 14.042], [9.252, 5.818, 6.376], [8.962, 2.128, 6.861], [7.245, 6.803, 12.553], [7.492, 0.589, 12.31], [9.746, 4.379, 5.732], [3.961, 7.389, 9.09], [6.796, 8.162, 7.637], [7.65, 5.815, 6.782], [4.055, 0.388, 8.217], [0.745, 3.134, 7.639], [3.361, 0.31, 10.873], [5.144, 6.95, 22.052], [8.666, 4.442, 19.976], [5.175, 0.766, 18.01], [7.872, 8.281, 16.223], [5.144, 3.066, 23.526], [6.853, 8.684, 19.518], [3.394, 4.362, 23.156], [1.857, 0.677, 17.963], [1.644, 3.066, 23.528], [6.895, 9.613, 23.153], [10.394, 0.583, 21.767], [6.894, 3.112, 21.571], [6.028, 4.352, 14.488], [5.146, 8.318, 23.523], [5.144, 0.258, 23.578], [4.888, 6.047, 16.235], [3.392, 3.111, 21.571], [1.967, 5.99, 18.278], [3.394, 9.612, 23.153], [8.671, 9.733, 19.784], [6.892, 4.362, 23.156], [10.27, 3.166, 19.37], [5.176, 9.829, 19.738], [-0.044, 1.486, 18.078], [3.394, 0.584, 21.764], [6.866, 9.935, 17.833], [8.642, 6.948, 22.054], [10.398, 8.363, 21.567], [1.435, 9.606, 19.178], [8.625, 1.89, 19.883], [10.394, 9.61, 23.154], [3.398, 2.043, 17.921], [3.395, 5.835, 21.766], [1.743, 5.225, 16.399], [5.154, 2.261, 19.839], [1.644, 6.948, 22.051], [1.685, 1.907, 19.906], [9.409, 4.076, 17.728], [6.885, 1.231, 13.669], [8.644, 8.317, 23.524], [8.644, 0.259, 23.582], [7.031, 3.233, 19.531], [1.443, 4.341, 19.248], [-0.017, 6.643, 18.243], [10.395, 3.11, 21.574], [8.582, 0.544, 18.15], [10.251, 8.421, 19.317], [3.255, 3.236, 19.49], [9.338, 9.044, 17.524], [5.145, 1.699, 22.053], [3.395, 8.361, 21.569], [1.644, 5.508, 23.579], [5.144, 5.508, 23.58], [8.395, 5.824, 18.456], [1.644, 1.698, 22.055], [8.645, 3.068, 23.528], [5.3, 0.978, 16.08], [6.5, 4.871, 18.528], [8.64, 5.508, 23.582], [6.893, 5.834, 21.766], [1.867, 7.223, 19.904], [6.898, 8.363, 21.568], [1.644, 8.317, 23.522], [6.896, 0.586, 21.765], [1.645, 0.258, 23.581], [3.462, 8.68, 19.459], [10.393, 4.362, 23.157], [3.815, 5.004, 18.713], [5.111, 7.197, 19.911], [8.556, 7.209, 19.934], [8.646, 1.7, 22.056], [10.392, 5.834, 21.768], [1.786, 9.318, 14.78], [4.454, 7.818, 16.142], [9.023, 1.001, 11.969], [7.108, 2.397, 15.531], [4.945, 10.357, 14.192], [6.744, 7.318, 18.01], [3.389, 8.834, 15.263], [1.146, 2.756, 16.061], [5.194, 6.151, 18.306], [5.987, 8.538, 15.639], [9.935, 5.001, 15.779], [3.676, 7.426, 17.808], [0.025, 1.344, 15.724], [6.615, 0.924, 11.012], [3.546, 10.025, 17.898], [3.656, 3.819, 15.321], [1.231, 10.522, 16.089], [8.797, 8.224, 14.438], [6.984, 2.006, 17.925], [7.586, 4.674, 12.876]]}, "run_times": ["melt and quench of 2 cells with the learned potential PET-MAD, 64 runs (164 atoms): 2,429 to 6,359 s each on 4 vCPUs (AMD EPYC, Intel Xeon).", "r²SCAN relaxation in VASP, 128 runs (164 atoms): 1,006 to 4,947 s each on 16 vCPUs (AMD EPYC, Intel Xeon).", "HSE06 single point in VASP, 4 runs (164 atoms): 1,212 to 1,855 s each on 16 vCPUs (AMD EPYC)."]}